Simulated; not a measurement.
{"formula": "C22H32Na2O16", "space_group": "P-1", "property": "band gap", "method": {"name": "HSE06, without phonons or spin–orbit coupling, but for the values that name the coupling", "program": "dft", "known_error": "In our tests on crystals other than halides to which it gave 4 to 6 eV, HSE06 missed 14 measured band gaps by 0.4 eV on average, nearly always too narrow, and 28 edges of absorption by as much, either way."}, "notes": ["Coordinates of k are in the reciprocal axes of the conventional cell."], "values": {"band_gap_eV": 4.26, "gap_type": "indirect, but nearly direct", "valence_top_at": "zone-boundary point k = (0, 0, 0.5)", "conduction_bottom_at": "zone-boundary point k = (0.5, 0, 0)", "least_direct_gap_eV": 4.27, "least_direct_gap_at": "zone-boundary point k = (0.5, −0.5, 0)", "band_gap_with_spin_orbit_eV": 4.26}, "structure": {"cell": {"a": 5.999, "b": 8.527, "c": 13.555, "alpha": 105.92, "beta": 100.03, "gamma": 91.2}, "sites": [["Na", "1a", 0, 0, 0], ["Na", "1d", 0.5, 0, 0], ["H", "2i", 0.0122, 0.6561, 0.3223], ["H", "2i", 0.0632, 0.437, 0.885], ["H", "2i", 0.1565, 0.7703, 0.8169], ["H", "2i", 0.1988, 0.7099, 0.9131], ["H", "2i", 0.2382, 0.5922, 0.0486], ["H", "2i", 0.2676, 0.8955, 0.7061], ["H", "2i", 0.2201, 0.3704, 0.5725], ["H", "2i", 0.3179, 0.1937, 0.7256], ["H", "2i", 0.2685, 0.305, 0.9767], ["H", "2i", 0.2709, 0.8608, 0.1429], ["H", "2i", 0.3172, 0.0543, 0.1883], ["H", "2i", 0.3023, 0.475, 0.8551], ["H", "2i", 0.3102, 0.2673, 0.0857], ["H", "2i", 0.3344, 0.6033, 0.1651], ["H", "2i", 0.3912, 0.8025, 0.3942], ["H", "2i", 0.4406, 0.1006, 0.4181], ["C", "2i", 0.0334, 0.787, 0.3332], ["C", "2i", 0.0891, 0.121, 0.3573], ["C", "2i", 0.1248, 0.9625, 0.6836], ["C", "2i", 0.1165, 0.2957, 0.3633], ["C", "2i", 0.1527, 0.1285, 0.6948], ["C", "2i", 0.2466, 0.8694, 0.3741], ["C", "2i", 0.2744, 0.0363, 0.3873], ["C", "2i", 0.322, 0.3955, 0.4326], ["C", "2i", 0.3433, 0.4256, 0.5401], ["C", "2i", 0.4664, 0.4306, 0.276], ["C", "2i", 0.481, 0.469, 0.3919], ["O", "2i", 0.0294, 0.6375, 0.6827], ["O", "2i", 0.1957, 0.8108, 0.8927], ["O", "2i", 0.2204, 0.4839, 0.9134], ["O", "2i", 0.2146, 0.6423, 0.1197], ["O", "2i", 0.2661, 0.2176, 0.0097], ["O", "2i", 0.2989, 0.9629, 0.126], ["O", "2i", 0.3759, 0.2939, 0.2209], ["O", "2i", 0.4556, 0.4588, 0.7576]], "relaxed_in": "r²SCAN+rVV10", "starting_structure": "a measured one from the Crystallography Open Database"}, "ground_state": {"method": "r²SCAN+rVV10", "program": "dft", "energy_above_hull_meV_per_atom": 117, "band_gap_eV": 3.17, "magnetic_order": "none"}, "notes_on_the_results": {"notes": ["Spin–orbit coupling doesn't change the gap in r²SCAN on this structure, and so is taken not to change HSE06's.", "The remaining notes are on the crystal's structure and ground state.", "Its volume ends 7% smaller than in the measured structure from which it began. The calculation leaves out thermal and zero-point expansion."]}, "run_times": {"this_property": ["HSE06 single point with band energies (72 atoms, 12 k-points, bands at 5 k-points): 33 s on 32 vCPUs (AMD EPYC).", "r²SCAN single point, 2 runs (72 atoms): 10 s (20 k-points) and 27 s (80 k-points) on 16 vCPUs (AMD EPYC).", "r²SCAN single point with band energies, 2 runs (72 atoms, 20 k-points): 21 s (bands at 44 k-points) and 33 s (bands at 81 k-points) on 16 vCPUs (AMD EPYC).", "r²SCAN+SOC single point with band energies (72 atoms, 20 k-points, with a search for the band edges over many further k-points): 49 s on 16 vCPUs (AMD EPYC).", "Together these used 55 vCPU-minutes.", "Of these, the runs added for a study of the band edges with spin–orbit coupling (methods run: r²SCAN, r²SCAN+SOC) used 37 vCPU-minutes.", "A calculation may also rest on runs that weren't added for it."]}}